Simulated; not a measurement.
{"subject": "Diffusion of Sb along the Σ9 (114)[1-10] symmetric tilt boundary of Mo (bcc)", "series": ["Solutes and the host's own atoms diffusing along the Σ9 (114)[1-10] symmetric tilt boundary of Mo (bcc), in which the moving element changes", "Diffusion of Sb along grain boundaries of Mo (bcc), in which the boundary changes", "Diffusion of Sb along the Σ9 (114)[1-10] symmetric tilt boundary of metals, in which the host changes"], "method": "Plane-wave PAW r²SCAN, at a cutoff of 450 eV, with no spin–orbit coupling, zero-point energy, tunnelling or entropy. The periodic cell has 144 sites and one defect, 8.9 Å from its images. Its size is fixed, as are the atoms at its second boundary, 13.6 Å away. The perfect crystal's cell has 128 sites, and meshes that are about as dense. A learned potential proposed the defect's forms and the hops between them, some of several atoms at once, within about 4.5 Å of the boundary. An optimiser of ours then relaxed on r²SCAN's forces the forms that might be lowest, and the forms and saddles of the lowest routes, aiming at 0.03 eV/Å, on 5 k-points and with a Gaussian smearing of 0.25 eV. Those runs had no spin. It passed by those of the host's hops that the potential, corrected by the case's DFT results, put about 0.3 eV or more under their route's top. For some lesser hop it found only a path that stays under the route's top, and no saddle. Hops in which atoms pass from site to site in a ring round the cell were left out. Each relaxed hop was traced from end to end, in steps that move no atom by more than about 1 Å, so a short one may have no points but its ends and its top. No frequencies were calculated. Each energy is a single point on 24 k-points, with a search for lower electronic states, extrapolated from a smearing of 0.15 eV. There the program solves a few k-points and interpolates to the rest, and the search's trials take a coarser mesh. The other methods are such single points on r²SCAN's deciding structures, on 24 k-points, scaled to their own volume of Mo: PBEsol (300 eV, lengths × 0.9932) and RPBE (300 eV, lengths × 1.008). Lengths, charges and moments are r²SCAN's. A route is a chain of hops that carries Sb on without end, at least partly along the named direction, and its migration barrier is its highest point over that defect's lowest form. A guest and its vacancy or extra atom travel together, within about half the cell's width, so routes on which they part are left out. Each activation energy counts from the lowest state in its own cell, so where the boundary binds the mover it can have a higher one than the crystal and still carry more. An activation energy adds the cost of forming that defect from the lowest state of Sb in the same cell, with the host's atoms taken from or given to the perfect crystal.", "known_errors": "In random cases without a gap, a second search, twice as hard and on another potential, changed the easiest direction's value by 0.03 eV on average (2% of the mean value), and by over 0.1 eV in 4 of 32, and the other direction's by 0.02 eV on average (1% of the mean value), and by over 0.1 eV in 3 of 32. In tests, mostly of metals' grain boundaries, a new search in a cell of about twice the area changed the easiest direction's value by 0.15 eV on average (8% of the mean value), and by over 0.1 eV in 7 of 12, and the other direction's by 0.13 eV on average (6% of the mean value), and by over 0.1 eV in 3 of 11. One ordered boundary or interface at 0 K isn't a real one, which is more disordered and has many routes.", "lab_check": "This sort missed its lab check, of activation energies in metals. Differences between guests in one metal were off by 0.41 eV, or 148% of their measured size. Differences between metals' self-diffusion were off by 0.50 eV, or 54% of their measured size. Most guests' measurements are of the triple product, which includes segregation, and were compared with the route's top over the guest in the perfect crystal. The median of three of our higher-energy boundaries stood for a polycrystal. Each was taken in its easiest direction, though a real polycrystal needs the harder ones too.", "clean_boundary": {"method": "r²SCAN", "crystal": "bcc", "sigma": 9, "disorientation_deg": 38.94, "energy_J_m2": 2.092, "excess_volume_A": 0.28, "work_of_separation_J_m2": 4.62, "roomiest_hole_radius_A": 2.16, "roomiest_hole_radius_in_the_bulk_A": 1.76, "repeat_in_coincidence_cells": 1, "found_by": "A search of 4,079 trials on interatomic potentials, ranked by the learned PET-MAD, varied the grains' slide, the boundary's number of atoms and its repeat, at the crystal's composition. r²SCAN relaxed the lowest candidates, and this is the lowest of those that ended soundly, or the simplest that ties with it."}, "in_the_perfect_crystal": [{"defect": "Sb on a site", "searched": {"PET-MAD": {"starts": 5, "forms": 1}, "r²SCAN": {"forms": 1}}, "forms": [{"form": "A", "Sb": {"neighbours_A": {"Mo": [2.79, 2.79, 2.79, 2.8, 2.8, 2.8, 2.8, 2.8, 3.15, 3.15, 3.15, 3.15, 3.15, 3.15]}, "next_atom_beyond_those_A": 4.47, "Voronoi_volume_A3": 16.5, "from_the_nearest_Mo_site_A": 0.0, "Bader_charge_e": -0.5}, "over_the_lowest_form_eV": {"r²SCAN": 0.0}}], "lowest_form_over_the_lowest_state_of_Sb_here_eV": {"r²SCAN": 0.0, "PBEsol": 0.0, "RPBE": 0.0}}, {"defect": "Sb in place of Mo, with one Mo vacancy", "searched": {"PET-MAD": {"starts": 25, "forms": 6, "paths": 13}, "r²SCAN": {"forms": 3, "paths": 3}}, "forms": [{"form": "A", "Sb": {"neighbours_A": {"Mo": [2.74, 2.74, 2.74, 2.87, 2.87, 2.87, 2.99, 3.0, 3.0, 3.0, 3.3, 3.3, 3.3]}, "next_atom_beyond_those_A": 4.23, "Voronoi_volume_A3": 18.6, "from_the_nearest_Mo_site_A": 0.27, "Bader_charge_e": -0.47}, "emptiest_Mo_site_before_it_was_emptied": {"neighbours_A": {"Mo": [2.73, 2.73, 2.73, 2.73, 2.73, 2.73, 2.73, 2.73, 3.15, 3.15, 3.15, 3.15, 3.15, 3.15]}, "next_atom_beyond_those_A": 4.46, "Voronoi_volume_A3": 15.6}, "nearest_atom_to_that_site_now_A": 2.46, "Sb_to_that_A": 2.46, "over_the_lowest_form_eV": {"r²SCAN": 0.0}}, {"form": "B", "Sb": {"neighbours_A": {"Mo": [2.79, 2.8, 2.8, 2.8, 2.8, 2.8, 2.81, 2.81, 3.13, 3.13, 3.14, 3.14, 3.17, 3.17]}, "next_atom_beyond_those_A": 4.46, "Voronoi_volume_A3": 16.5, "from_the_nearest_Mo_site_A": 0.02, "Bader_charge_e": -0.5}, "emptiest_Mo_site_before_it_was_emptied": {"neighbours_A": {"Mo": [2.73, 2.73, 2.73, 2.73, 2.73, 2.73, 2.73, 2.73, 3.15, 3.15, 3.15, 3.15, 3.15, 3.15]}, "next_atom_beyond_those_A": 4.46, "Voronoi_volume_A3": 15.6}, "nearest_atom_to_that_site_now_A": 2.68, "Sb_to_that_A": 4.43, "over_the_lowest_form_eV": {"r²SCAN": 0.73}}], "lowest_form_over_the_lowest_state_of_Sb_here_eV": {"r²SCAN": 2.29, "PBEsol": 2.25, "RPBE": 2.04}, "main_hops": [{"hop": 1, "between_forms": ["A", "A"], "atoms_that_move_A": [["Sb", 2.19]], "Sb_at_the_top": {"neighbours_A": {"Mo": [2.71, 2.71, 2.71, 2.71, 2.71, 2.71]}, "next_atom_beyond_those_A": 3.42, "Voronoi_volume_A3": 20.2, "Bader_charge_e": -0.32}, "top_over_its_two_ends_eV": {"r²SCAN": [0.67, 0.67]}, "top_over_the_lowest_form_eV": {"r²SCAN": 0.67}}, {"hop": 2, "between_forms": ["A", "B"], "atoms_that_move_A": [["Mo", 2.68]], "Mo_at_the_top": {"neighbours_A": {"Mo": [2.62, 2.68, 2.68, 2.7, 2.7, 2.79, 3.18, 3.18], "Sb": [3.1]}, "next_atom_beyond_those_A": 3.57, "Voronoi_volume_A3": 19.2, "Bader_charge_e": 0.12}, "top_over_its_two_ends_eV": {"r²SCAN": [1.89, 1.16]}, "top_over_the_lowest_form_eV": {"r²SCAN": 1.89}}], "lowest_route_in_any_direction": {"hops_in_a_repeat": 7, "repeat_A": 2.74, "highest_hop": 2, "migration_barrier_eV": {"r²SCAN": 1.89, "PBEsol": 1.77, "RPBE": 1.7}}}, {"defect": "Sb as an interstitial, or on a site beside an interstitial Mo atom", "not_calculated": "The learned potential put this defect's forms, and any routes that it found, over 1 eV above another's."}], "at_the_boundary": [{"defect": "Sb on a site", "searched": {"PET-MAD": {"starts": 28, "forms": 13}, "r²SCAN": {"forms": 3}}, "forms": [{"form": "A", "Sb": {"height_A": 0.08, "neighbours_A": {"Mo": [2.76, 2.98, 3.03, 3.05, 3.05, 3.1, 3.1, 3.1, 3.11, 3.14, 3.22, 3.33, 3.33, 3.39, 3.39, 3.63, 3.67]}, "next_atom_beyond_those_A": 4.46, "Voronoi_volume_A3": 20.2, "from_the_nearest_Mo_site_A": 0.23, "Bader_charge_e": -0.31}, "over_the_lowest_form_eV": {"r²SCAN": 0.0}}], "lowest_form_over_the_lowest_state_of_Sb_here_eV": {"r²SCAN": 0.0, "PBEsol": 0.0, "RPBE": 0.0}}, {"defect": "Sb in place of Mo, with one Mo vacancy", "searched": {"PET-MAD": {"starts": 284, "forms": 284, "paths": 605}, "r²SCAN": {"forms": 47, "paths": 16, "further_tops_looked_at": 32}}, "forms": [{"form": "A", "Sb": {"height_A": 0.12, "neighbours_A": {"Mo": [2.98, 3.0, 3.11, 3.11, 3.11, 3.12, 3.13, 3.13, 3.18, 3.18, 3.23, 3.25, 3.25, 3.34]}, "next_atom_beyond_those_A": 3.72, "Voronoi_volume_A3": 21.6, "from_the_nearest_Mo_site_A": 0.37, "Bader_charge_e": -0.35}, "emptiest_Mo_site_before_it_was_emptied": {"height_A": 0.08, "neighbours_A": {"Mo": [2.55, 2.6, 2.64, 2.67, 2.67, 2.67, 2.67, 2.96, 2.97, 3.07, 3.07]}, "next_atom_beyond_those_A": 4.21, "Voronoi_volume_A3": 15.1}, "nearest_atom_to_that_site_now_A": 2.25, "Sb_to_that_A": 2.31, "over_the_lowest_form_eV": {"r²SCAN": 0.0}}, {"form": "B", "Sb": {"height_A": 1.15, "neighbours_A": {"Mo": [2.83, 2.84, 2.86, 2.91, 2.92, 2.92, 2.95, 3.03, 3.03]}, "next_atom_beyond_those_A": 3.45, "Voronoi_volume_A3": 20.5, "from_the_nearest_Mo_site_A": 1.33, "Bader_charge_e": -0.45}, "emptiest_Mo_site_before_it_was_emptied": {"height_A": 1.94, "neighbours_A": {"Mo": [2.55, 2.64, 2.66, 2.7, 2.7, 2.79, 3.1, 3.1, 3.13, 3.19, 3.19, 3.21, 3.21]}, "next_atom_beyond_those_A": 4.03, "Voronoi_volume_A3": 16.7}, "nearest_atom_to_that_site_now_A": 1.46, "Sb_to_that_A": 1.46, "over_the_lowest_form_eV": {"r²SCAN": 0.08}}, {"form": "C", "Sb": {"height_A": 1.37, "neighbours_A": {"Mo": [2.85, 2.85, 2.87, 2.92, 2.93, 2.93, 2.94, 3.04, 3.04]}, "next_atom_beyond_those_A": 3.49, "Voronoi_volume_A3": 20.6, "from_the_nearest_Mo_site_A": 1.31, "Bader_charge_e": -0.44}, "emptiest_Mo_site_before_it_was_emptied": {"height_A": 1.47, "neighbours_A": {"Mo": [2.63, 2.64, 2.67, 2.67, 2.68, 2.68, 2.73, 2.85, 3.07, 3.17, 3.17, 3.29, 3.29]}, "next_atom_beyond_those_A": 4.32, "Voronoi_volume_A3": 15.7}, "nearest_atom_to_that_site_now_A": 1.47, "Sb_to_that_A": 1.47, "over_the_lowest_form_eV": {"r²SCAN": 0.1}}, {"form": "D", "Sb": {"height_A": 1.34, "neighbours_A": {"Mo": [2.65, 2.68, 2.74, 2.79, 2.79, 2.93, 2.93, 2.93, 3.18, 3.28, 3.32]}, "next_atom_beyond_those_A": 3.74, "Voronoi_volume_A3": 18.5, "from_the_nearest_Mo_site_A": 0.27, "Bader_charge_e": -0.6}, "emptiest_Mo_site_before_it_was_emptied": {"height_A": 0.08, "neighbours_A": {"Mo": [2.55, 2.6, 2.64, 2.67, 2.67, 2.67, 2.67, 2.96, 2.97, 3.07, 3.07]}, "next_atom_beyond_those_A": 4.21, "Voronoi_volume_A3": 15.1}, "nearest_atom_to_that_site_now_A": 2.29, "Sb_to_that_A": 2.4, "over_the_lowest_form_eV": {"r²SCAN": 0.61}}, {"form": "E", "Sb": {"height_A": 0.31, "neighbours_A": {"Mo": [2.64, 2.65, 2.74, 2.75, 2.78, 2.79, 2.94, 3.0, 3.08, 3.29]}, "next_atom_beyond_those_A": 3.84, "Voronoi_volume_A3": 18.4, "from_the_nearest_Mo_site_A": 0.36, "Bader_charge_e": -0.64}, "emptiest_Mo_site_before_it_was_emptied": {"height_A": 1.47, "neighbours_A": {"Mo": [2.63, 2.64, 2.67, 2.67, 2.68, 2.68, 2.73, 2.85, 3.07, 3.17, 3.17, 3.29, 3.29]}, "next_atom_beyond_those_A": 4.32, "Voronoi_volume_A3": 15.7}, "nearest_atom_to_that_site_now_A": 2.33, "Sb_to_that_A": 2.33, "over_the_lowest_form_eV": {"r²SCAN": 0.76}}, {"form": "F", "Sb": {"height_A": 1.96, "neighbours_A": {"Mo": [2.63, 2.74, 2.78, 2.87, 2.88, 2.96, 3.04, 3.05, 3.16, 3.21, 3.23, 3.24, 3.31]}, "next_atom_beyond_those_A": 3.9, "Voronoi_volume_A3": 18.4, "from_the_nearest_Mo_site_A": 0.17, "Bader_charge_e": -0.47}, "emptiest_Mo_site_before_it_was_emptied": {"height_A": 0.08, "neighbours_A": {"Mo": [2.55, 2.6, 2.64, 2.67, 2.67, 2.67, 2.67, 2.96, 2.97, 3.07, 3.07]}, "next_atom_beyond_those_A": 4.21, "Voronoi_volume_A3": 15.1}, "nearest_atom_to_that_site_now_A": 2.18, "Sb_to_that_A": 4.15, "over_the_lowest_form_eV": {"r²SCAN": 1.01}}, {"form": "G", "Sb": {"height_A": 1.48, "neighbours_A": {"Mo": [2.68, 2.68, 2.7, 2.71, 2.74, 2.74, 2.75, 3.05, 3.09, 3.09]}, "next_atom_beyond_those_A": 3.57, "Voronoi_volume_A3": 17.2, "from_the_nearest_Mo_site_A": 0.04, "Bader_charge_e": -0.59}, "emptiest_Mo_site_before_it_was_emptied": {"height_A": 1.47, "neighbours_A": {"Mo": [2.63, 2.64, 2.67, 2.67, 2.68, 2.68, 2.73, 2.85, 3.07, 3.17, 3.17, 3.29, 3.29]}, "next_atom_beyond_those_A": 4.32, "Voronoi_volume_A3": 15.7}, "nearest_atom_to_that_site_now_A": 1.58, "Sb_to_that_A": 5.21, "host_atoms_well_off_their_sites": 1, "over_the_lowest_form_eV": {"r²SCAN": 1.06}}, {"form": "H", "Sb": {"height_A": 1.46, "neighbours_A": {"Mo": [2.69, 2.72, 2.73, 2.73, 2.77, 2.77, 2.79, 3.03, 3.07, 3.11, 3.11]}, "next_atom_beyond_those_A": 3.63, "Voronoi_volume_A3": 17.2, "from_the_nearest_Mo_site_A": 0.04, "Bader_charge_e": -0.58}, "emptiest_Mo_site_before_it_was_emptied": {"height_A": 0.08, "neighbours_A": {"Mo": [2.55, 2.6, 2.64, 2.67, 2.67, 2.67, 2.67, 2.96, 2.97, 3.07, 3.07]}, "next_atom_beyond_those_A": 4.21, "Voronoi_volume_A3": 15.1}, "nearest_atom_to_that_site_now_A": 2.26, "Sb_to_that_A": 6.31, "over_the_lowest_form_eV": {"r²SCAN": 1.16}}, {"form": "I", "Sb": {"height_A": 1.47, "neighbours_A": {"Mo": [2.71, 2.71, 2.72, 2.72, 2.73, 2.73, 2.85, 3.0, 3.14, 3.15, 3.15, 3.5, 3.5]}, "next_atom_beyond_those_A": 4.11, "Voronoi_volume_A3": 17.1, "from_the_nearest_Mo_site_A": 0.05, "Bader_charge_e": -0.56}, "emptiest_Mo_site_before_it_was_emptied": {"height_A": 0.08, "neighbours_A": {"Mo": [2.55, 2.6, 2.64, 2.67, 2.67, 2.67, 2.67, 2.96, 2.97, 3.07, 3.07]}, "next_atom_beyond_those_A": 4.21, "Voronoi_volume_A3": 15.1}, "nearest_atom_to_that_site_now_A": 2.18, "Sb_to_that_A": 4.39, "over_the_lowest_form_eV": {"r²SCAN": 1.27}}], "lowest_form_over_the_lowest_state_of_Sb_here_eV": {"r²SCAN": 1.1, "PBEsol": 1.1, "RPBE": 1.04}, "main_hops": [{"hop": 1, "between_forms": ["E", "D"], "atoms_that_move_A": [["Sb", 2.06]], "Sb_at_the_top": {"height_A": 0.8, "neighbours_A": {"Mo": [2.54, 2.6, 2.68, 2.85, 2.87, 3.13]}, "next_atom_beyond_those_A": 3.22, "Voronoi_volume_A3": 19.4, "Bader_charge_e": -0.55}, "top_over_its_two_ends_eV": {"r²SCAN": [0.38, 0.52]}, "top_over_the_lowest_form_eV": {"r²SCAN": 1.13}}, {"hop": 2, "between_forms": ["C", "F"], "atoms_that_move_A": [["Mo", 2.27], ["Sb", 1.15]], "Sb_at_the_top": {"height_A": 1.82, "neighbours_A": {"Mo": [2.65, 2.79, 2.9, 2.92, 2.97, 3.02, 3.03, 3.03, 3.16, 3.22, 3.35]}, "next_atom_beyond_those_A": 3.4, "Voronoi_volume_A3": 19.4, "Bader_charge_e": -0.44}, "top_over_its_two_ends_eV": {"r²SCAN": [1.53, 0.63]}, "top_over_the_lowest_form_eV": {"r²SCAN": 1.63}}, {"hop": 3, "between_forms": ["G", "I"], "atoms_that_move_A": [["Mo", 2.45], ["Mo", 1.36]], "Mo_at_the_top": {"height_A": 0.85, "neighbours_A": {"Mo": [2.44, 2.45, 2.53, 2.75, 2.85, 3.01]}, "next_atom_beyond_those_A": 3.09, "Voronoi_volume_A3": 17.6, "Bader_charge_e": -0.1}, "top_over_its_two_ends_eV": {"r²SCAN": [1.13, 0.92]}, "top_over_the_lowest_form_eV": {"r²SCAN": 2.19}}, {"hop": 4, "between_forms": ["G", "H"], "atoms_that_move_A": [["Mo", 2.4], ["Mo", 1.35]], "Mo_at_the_top": {"height_A": 0.83, "neighbours_A": {"Mo": [2.41, 2.49, 2.59, 2.68, 2.83, 3.0]}, "next_atom_beyond_those_A": 3.17, "Voronoi_volume_A3": 17.9, "Bader_charge_e": -0.08}, "top_over_its_two_ends_eV": {"r²SCAN": [1.17, 1.07]}, "top_over_the_lowest_form_eV": {"r²SCAN": 2.23}}], "lowest_route_along_[1-10]": {"hops_in_a_repeat": 16, "repeat_A": {"[1-10]": 4.46, "[22-1]": 0.0}, "highest_hop": 3, "migration_barrier_eV": {"r²SCAN": 2.19, "PBEsol": 2.13, "RPBE": 2.09}}, "lowest_route_along_[22-1]": {"hops_in_a_repeat": 22, "repeat_A": {"[1-10]": 2.23, "[22-1]": 4.73}, "highest_hop": 4, "migration_barrier_eV": {"r²SCAN": 2.23, "PBEsol": 2.21, "RPBE": 2.15}}}, {"defect": "Sb as an interstitial, or on a site beside an interstitial Mo atom", "searched": {"PET-MAD": {"starts": 201, "forms": 125, "paths": 860}, "r²SCAN": {"forms": 36, "paths": 32, "further_tops_looked_at": 71}}, "forms": [{"form": "A", "Sb": {"height_A": 0.08, "neighbours_A": {"Mo": [2.76, 2.78, 2.83, 2.87, 2.89, 2.96, 3.07, 3.11, 3.13, 3.14, 3.27, 3.34]}, "next_atom_beyond_those_A": 3.47, "Voronoi_volume_A3": 19.2, "from_the_nearest_Mo_site_A": 0.46, "Bader_charge_e": -0.35}, "Mo_atom_farthest_off_a_site": {"height_A": 0.43, "neighbours_A": {"Mo": [2.39, 2.49, 2.55, 2.64, 2.84, 2.95, 2.97, 2.98, 3.13, 3.17], "Sb": [2.78]}, "next_atom_beyond_those_A": 3.75, "Voronoi_volume_A3": 15.6, "from_the_nearest_Mo_site_A": 1.44}, "Sb_to_that_A": 2.78, "host_atoms_well_off_their_sites": 2, "over_the_lowest_form_eV": {"r²SCAN": 0.0}}, {"form": "B", "Sb": {"height_A": 0.11, "neighbours_A": {"Mo": [2.75, 2.77, 2.82, 2.86, 2.88, 2.99, 3.08, 3.08, 3.11, 3.17, 3.29, 3.31]}, "next_atom_beyond_those_A": 3.48, "Voronoi_volume_A3": 19.1, "from_the_nearest_Mo_site_A": 0.46, "Bader_charge_e": -0.35}, "Mo_atom_farthest_off_a_site": {"height_A": 0.6, "neighbours_A": {"Mo": [2.38, 2.47, 2.55, 2.65, 2.83, 2.94, 2.96, 2.99], "Sb": [2.77]}, "next_atom_beyond_those_A": 3.18, "Voronoi_volume_A3": 15.5, "from_the_nearest_Mo_site_A": 1.57}, "Sb_to_that_A": 2.77, "host_atoms_well_off_their_sites": 2, "over_the_lowest_form_eV": {"r²SCAN": 0.1}}, {"form": "C", "Sb": {"height_A": 0.08, "neighbours_A": {"Mo": [2.55, 2.64, 2.64, 2.65, 2.7, 2.71, 2.74]}, "next_atom_beyond_those_A": 3.29, "Voronoi_volume_A3": 16.9, "from_the_nearest_Mo_site_A": 1.21, "Bader_charge_e": -0.47}, "Mo_atom_farthest_off_a_site": {"height_A": 0.06, "neighbours_A": {"Mo": [2.49, 2.51, 2.52, 2.64, 2.7, 2.9, 3.03], "Sb": [2.55]}, "next_atom_beyond_those_A": 3.36, "Voronoi_volume_A3": 16.0, "from_the_nearest_Mo_site_A": 1.41}, "Sb_to_that_A": 2.55, "host_atoms_well_off_their_sites": 1, "over_the_lowest_form_eV": {"r²SCAN": 0.15}}, {"form": "D", "Sb": {"height_A": 0.11, "neighbours_A": {"Mo": [2.56, 2.64, 2.65, 2.66, 2.7, 2.71, 2.74]}, "next_atom_beyond_those_A": 3.3, "Voronoi_volume_A3": 17.0, "from_the_nearest_Mo_site_A": 1.19, "Bader_charge_e": -0.47}, "Mo_atom_farthest_off_a_site": {"height_A": 0.13, "neighbours_A": {"Mo": [2.48, 2.52, 2.53, 2.65, 2.67, 2.9, 3.01], "Sb": [2.56]}, "next_atom_beyond_those_A": 3.39, "Voronoi_volume_A3": 16.0, "from_the_nearest_Mo_site_A": 1.42}, "Sb_to_that_A": 2.56, "host_atoms_well_off_their_sites": 1, "over_the_lowest_form_eV": {"r²SCAN": 0.16}}, {"form": "E", "Sb": {"height_A": 0.51, "neighbours_A": {"Mo": [2.52, 2.58, 2.67, 2.75, 2.82, 2.92, 2.92, 2.95, 2.95, 3.28, 3.28]}, "next_atom_beyond_those_A": 3.9, "Voronoi_volume_A3": 16.9, "from_the_nearest_Mo_site_A": 1.68, "Bader_charge_e": -0.6}, "host_atoms_well_off_their_sites": 1, "over_the_lowest_form_eV": {"r²SCAN": 0.4}}, {"form": "F", "Sb": {"height_A": 0.1, "neighbours_A": {"Mo": [2.8, 3.01, 3.05, 3.07, 3.1, 3.11, 3.11, 3.12, 3.12, 3.19, 3.21, 3.29, 3.36, 3.37, 3.37, 3.67, 3.7]}, "next_atom_beyond_those_A": 4.43, "Voronoi_volume_A3": 20.5, "from_the_nearest_Mo_site_A": 0.2, "Bader_charge_e": -0.32}, "Mo_atom_farthest_off_a_site": {"height_A": 0.98, "neighbours_A": {"Mo": [2.27, 2.48, 2.58, 2.6, 2.71, 2.72, 2.83]}, "next_atom_beyond_those_A": 3.06, "Voronoi_volume_A3": 15.2, "from_the_nearest_Mo_site_A": 1.29}, "Sb_to_that_A": 5.3, "host_atoms_well_off_their_sites": 2, "over_the_lowest_form_eV": {"r²SCAN": 0.55}}, {"form": "G", "Sb": {"height_A": 1.06, "neighbours_A": {"Mo": [2.43, 2.56, 2.65, 2.65, 2.7, 2.75, 2.89, 3.09, 3.11, 3.16, 3.18]}, "next_atom_beyond_those_A": 3.63, "Voronoi_volume_A3": 16.2, "from_the_nearest_Mo_site_A": 1.37, "Bader_charge_e": -0.44}, "host_atoms_well_off_their_sites": 1, "over_the_lowest_form_eV": {"r²SCAN": 1.4}}], "lowest_form_over_the_lowest_state_of_Sb_here_eV": {"r²SCAN": 1.65, "PBEsol": 1.59, "RPBE": 1.53}, "main_hops": [{"hop": 1, "between_forms": ["D", "E"], "atoms_that_move_A": [["Sb", 1.26], ["Mo", 1.08], ["Mo", 0.87]], "Sb_at_the_top": {"height_A": 0.31, "neighbours_A": {"Mo": [2.53, 2.57, 2.65, 2.66, 2.68, 2.69, 2.8]}, "next_atom_beyond_those_A": 3.08, "Voronoi_volume_A3": 16.7, "Bader_charge_e": -0.6}, "top_over_its_two_ends_eV": {"r²SCAN": [0.43, 0.2]}, "top_over_the_lowest_form_eV": {"r²SCAN": 0.6}}, {"hop": 2, "between_forms": ["F", "A"], "atoms_that_move_A": [["Mo", 1.55], ["Mo", 1.54]], "Mo_at_the_top": {"height_A": 1.1, "neighbours_A": {"Mo": [2.45, 2.57, 2.66, 2.75, 2.76, 2.8, 2.91, 3.04, 3.14, 3.17], "Sb": [3.03]}, "next_atom_beyond_those_A": 3.7, "Voronoi_volume_A3": 16.3, "Bader_charge_e": -0.08}, "top_over_its_two_ends_eV": {"r²SCAN": [0.23, 0.78]}, "top_over_the_lowest_form_eV": {"r²SCAN": 0.78}}, {"hop": 3, "between_forms": ["one that isn't listed", "G"], "atoms_that_move_A": [["Mo", 1.56], ["Sb", 1.53]], "Sb_at_the_top": {"height_A": 1.07, "neighbours_A": {"Mo": [2.44, 2.62, 2.64, 2.64, 2.68, 2.7, 2.95, 2.96]}, "next_atom_beyond_those_A": 3.26, "Voronoi_volume_A3": 16.3, "Bader_charge_e": -0.45}, "top_over_the_lowest_form_eV": {"r²SCAN": 1.54}}, {"hop": 4, "between_forms": ["G", "C"], "atoms_that_move_A": [["Mo", 1.9], ["Sb", 1.66]], "Sb_at_the_top": {"height_A": 0.88, "neighbours_A": {"Mo": [2.44, 2.5, 2.64, 2.76, 2.83, 2.84, 2.85, 2.88, 3.02]}, "next_atom_beyond_those_A": 3.43, "Voronoi_volume_A3": 16.5, "Bader_charge_e": -0.42}, "top_over_its_two_ends_eV": {"r²SCAN": [0.17, 1.42]}, "top_over_the_lowest_form_eV": {"r²SCAN": 1.57}}], "lowest_route_along_[1-10]": {"highest_hop": 2, "migration_barrier_eV": {"r²SCAN": 0.78, "PBEsol": 0.78, "RPBE": 0.77}}, "lowest_route_along_[22-1]": {"hops_in_a_repeat": 11, "repeat_A": {"[1-10]": 2.23, "[22-1]": 4.73}, "highest_hop": 4, "migration_barrier_eV": {"r²SCAN": 1.57, "PBEsol": 1.61, "RPBE": 1.5}}}], "result": {"in the perfect crystal": {"carried_in_r²SCAN_by": "Sb in place of Mo, with one Mo vacancy", "activation_energy_eV": {"r²SCAN": 4.18, "PBEsol": 4.02, "RPBE": 3.74}}, "along [1-10]": {"carried_in_r²SCAN_by": "Sb as an interstitial, or on a site beside an interstitial Mo atom", "activation_energy_eV": {"r²SCAN": 2.43, "PBEsol": 2.37, "RPBE": 2.3}}, "along [22-1]": {"carried_in_r²SCAN_by": "Sb as an interstitial, or on a site beside an interstitial Mo atom", "activation_energy_eV": {"r²SCAN": 3.22, "PBEsol": 3.2, "RPBE": 3.03}}, "segregation_energy_eV_negative_if_bound": {"r²SCAN": -1.09, "PBEsol": -1.1, "RPBE": -1.1}, "easiest_top_over_the_lowest_state_in_the_perfect_crystal_eV": {"r²SCAN": 1.34, "PBEsol": 1.27, "RPBE": 1.2}, "easiest_direction_less_the_perfect_crystal_eV": {"r²SCAN": -1.76, "PBEsol": -1.65, "RPBE": -1.44}, "agreement": "The methods agree on the sign. In r²SCAN, PBEsol and RPBE the activation energy is lower along the boundary. They span 0.32 eV, or 18% of the largest.", "with_the_segregation_energy_counted": {"about": "That difference plus the segregation energy is the change in the activation energy of the flux of Sb, while it's dilute and in equilibrium with the perfect crystal. A strongly bound one soon fills its sites, and then gains less.", "easiest_direction_less_the_perfect_crystal_eV": {"r²SCAN": -2.85, "PBEsol": -2.75, "RPBE": -2.54}, "agreement": "The methods agree on the sign. In r²SCAN, PBEsol and RPBE that flux has a lower activation energy along the boundary. They span 0.31 eV, or 11% of the largest."}, "log10_rates": {"about": "The common logarithm of (kT/h) exp(−E/kT), per second, with that activation energy as E. The prefactor is assumed, and entropies and correlation are left out, so it may be off by a few powers of ten.", "at_100_C": {"easiest direction": {"r²SCAN": -19.9, "PBEsol": -19.1, "RPBE": -18.2, "spread": 1.7}, "perfect crystal": {"r²SCAN": -43.6, "PBEsol": -41.4, "RPBE": -37.6, "spread": 6.0}}, "at_400_C": {"easiest direction": {"r²SCAN": -5.0, "PBEsol": -4.6, "RPBE": -4.1, "spread": 0.9}, "perfect crystal": {"r²SCAN": -18.1, "PBEsol": -17.0, "RPBE": -14.9, "spread": 3.2}}}}, "structures": {"of": "Sb as an interstitial, or on a site beside an interstitial Mo atom, at the boundary, relaxed in r²SCAN", "cell_A": [[8.9117, 0.0, 0.0], [0.0, 9.4523, 0.0], [0.0, 0.0, 27.2938]], "boundary_at_z_A": 13.65, "symbols": "Mo Mo Mo Mo Mo Mo Mo Mo Mo Mo Mo Mo Mo Mo Mo Mo Mo Mo Mo Mo Mo Mo Mo Mo Mo Mo Mo Mo Mo Mo Mo Mo Mo Mo Mo Mo Mo Mo Mo Mo Mo Mo Mo Mo Mo Mo Mo Mo Mo Mo Mo Mo Mo Mo Mo Mo Mo Mo Mo Mo Mo Mo Mo Mo Mo Mo Mo Mo Mo Mo Mo Mo Mo Mo Mo Mo Mo Mo Mo Mo Mo Mo Mo Mo Mo Mo Mo Mo Mo Mo Mo Mo Mo Mo Mo Mo Mo Mo Mo Mo Mo Mo Mo Mo Mo Mo Mo Mo Mo Mo Mo Mo Mo Mo Mo Mo Mo Mo Mo Mo Mo Mo Mo Mo Mo Mo Mo Mo Mo Mo Mo Mo Mo Mo Mo Mo Mo Mo Mo Mo Mo Mo Mo Mo Sb", "lowest_form_A": [[1.11, 3.7, 0.08], [1.11, 1.07, 0.3], [-1.11, 3.19, 1.47], [3.34, 0.53, 25.36], [-1.11, 3.08, 26.03], [5.57, 3.7, 0.08], [5.57, 1.07, 0.3], [3.34, 3.19, 1.47], [7.8, 0.53, 25.36], [3.34, 3.08, 26.03], [3.34, 8.43, 0.08], [3.34, 5.8, 0.3], [1.11, 7.92, 1.47], [5.57, 5.26, 25.36], [1.11, 7.8, 26.03], [7.8, 8.43, 0.08], [7.8, 5.8, 0.3], [5.57, 7.92, 1.47], [10.03, 5.26, 25.36], [5.57, 7.8, 26.03], [3.34, 0.63, 2.07], [1.11, 2.67, 2.85], [1.11, 0.07, 3.53], [3.33, 2.14, 4.31], [1.1, 4.27, 5.02], [1.1, 1.64, 5.78], [-1.13, 3.75, 6.5], [3.32, 1.14, 7.23], [1.1, 3.22, 7.99], [1.06, 0.62, 8.73], [-1.14, 2.72, 9.46], [3.32, 0.04, 10.0], [1.15, 2.17, 10.99], [-1.19, 4.23, 11.62], [3.34, 0.4, 12.45], [1.12, 0.92, 13.77], [3.32, 2.83, 13.22], [3.4, 1.4, 15.26], [-1.12, 4.1, 15.89], [1.14, 2.0, 16.6], [1.14, 4.61, 17.3], [-1.09, 2.54, 18.07], [1.13, 0.43, 18.74], [1.13, 3.05, 19.53], [3.36, 0.95, 20.24], [-1.1, 3.6, 21.02], [1.12, 1.49, 21.71], [1.12, 4.12, 22.46], [3.35, 2.0, 23.18], [-1.11, 4.67, 23.96], [1.12, 2.54, 24.66], [7.79, 0.63, 2.07], [5.57, 2.67, 2.84], [5.56, 0.07, 3.53], [7.79, 2.14, 4.32], [5.56, 4.27, 5.02], [5.56, 1.64, 5.78], [3.33, 3.75, 6.5], [7.78, 1.12, 7.27], [5.55, 3.22, 7.99], [5.58, 0.61, 8.73], [3.32, 2.7, 9.46], [7.77, 0.08, 10.21], [5.47, 2.19, 11.03], [3.34, 4.43, 11.44], [7.76, 1.64, 12.35], [5.61, 1.0, 13.76], [5.69, 3.6, 14.1], [7.83, 1.51, 15.15], [3.38, 4.06, 15.9], [5.61, 2.0, 16.59], [5.59, 4.61, 17.28], [3.37, 2.53, 18.08], [5.6, 0.42, 18.76], [5.59, 3.06, 19.52], [7.81, 0.95, 20.23], [3.36, 3.6, 21.02], [5.58, 1.49, 21.72], [5.58, 4.12, 22.46], [7.8, 2.0, 23.18], [3.35, 4.67, 23.96], [5.57, 2.54, 24.67], [5.57, 5.36, 2.07], [3.34, 7.39, 2.83], [3.34, 4.8, 3.54], [5.56, 6.87, 4.32], [3.33, 9.0, 5.01], [3.33, 6.37, 5.76], [1.1, 8.48, 6.48], [5.56, 5.84, 7.26], [3.32, 7.94, 7.94], [3.32, 5.36, 8.68], [1.08, 7.44, 9.43], [5.57, 4.82, 10.2], [3.33, 7.03, 10.96], [0.97, 8.91, 11.65], [5.56, 6.39, 12.38], [3.33, 5.62, 13.76], [3.36, 8.17, 14.31], [5.59, 6.2, 15.14], [1.12, 8.77, 15.8], [3.36, 6.71, 16.59], [3.37, 9.31, 17.31], [1.13, 7.26, 18.06], [3.36, 5.16, 18.79], [3.35, 7.78, 19.52], [5.59, 5.68, 20.22], [1.13, 8.32, 21.01], [3.35, 6.22, 21.72], [3.35, 8.85, 22.46], [5.58, 6.73, 23.17], [1.12, 9.39, 23.96], [3.34, 7.27, 24.67], [10.02, 5.36, 2.07], [7.79, 7.39, 2.84], [7.79, 4.8, 3.54], [10.02, 6.87, 4.32], [7.79, 9.0, 5.01], [7.78, 6.37, 5.77], [5.56, 8.48, 6.48], [10.01, 5.84, 7.27], [7.78, 7.95, 7.97], [7.78, 5.32, 8.72], [5.56, 7.44, 9.44], [9.98, 4.81, 10.21], [7.77, 6.9, 10.94], [5.68, 8.91, 11.65], [10.0, 6.42, 12.36], [7.77, 5.78, 13.74], [7.8, 8.36, 13.97], [10.03, 6.2, 15.18], [5.62, 8.78, 15.8], [7.82, 6.74, 16.57], [7.82, 9.34, 17.26], [5.59, 7.26, 18.05], [7.82, 5.16, 18.78], [7.82, 7.78, 19.51], [10.04, 5.68, 20.23], [5.58, 8.32, 21.01], [7.81, 6.22, 21.72], [7.81, 8.85, 22.46], [10.03, 6.73, 23.17], [5.57, 9.39, 23.96], [7.8, 7.27, 24.67], [0.72, 3.65, 13.72]], "top_of_the_easiest_route_A": [[1.11, 3.7, 0.08], [1.11, 1.07, 0.3], [-1.11, 3.19, 1.47], [3.34, 0.53, 25.36], [-1.11, 3.08, 26.03], [5.57, 3.7, 0.08], [5.57, 1.07, 0.3], [3.34, 3.19, 1.47], [7.8, 0.53, 25.36], [3.34, 3.08, 26.03], [3.34, 8.43, 0.08], [3.34, 5.8, 0.3], [1.11, 7.92, 1.47], [5.57, 5.26, 25.36], [1.11, 7.8, 26.03], [7.8, 8.43, 0.08], [7.8, 5.8, 0.3], [5.57, 7.92, 1.47], [10.03, 5.26, 25.36], [5.57, 7.8, 26.03], [3.34, 0.64, 2.06], [1.12, 2.68, 2.84], [1.11, 0.08, 3.53], [3.34, 2.16, 4.32], [1.11, 4.28, 5.02], [1.11, 1.66, 5.77], [-1.12, 3.77, 6.49], [3.34, 1.15, 7.25], [1.11, 3.25, 7.99], [1.12, 0.64, 8.7], [-1.12, 2.78, 9.46], [3.32, 0.12, 10.16], [1.09, 2.24, 11.0], [-1.1, 4.42, 11.56], [3.31, 1.63, 12.38], [1.12, 0.91, 13.74], [1.16, 3.54, 14.09], [-1.09, 4.01, 15.8], [1.13, 1.97, 16.55], [1.12, 4.56, 17.26], [-1.1, 2.51, 18.06], [1.13, 0.4, 18.77], [1.12, 3.03, 19.51], [3.35, 0.93, 20.23], [-1.11, 3.58, 21.02], [1.12, 1.48, 21.72], [1.12, 4.1, 22.46], [3.34, 1.99, 23.18], [-1.11, 4.66, 23.96], [1.12, 2.54, 24.67], [7.8, 0.64, 2.06], [5.57, 2.68, 2.84], [5.57, 0.08, 3.53], [7.8, 2.16, 4.31], [5.57, 4.28, 5.02], [5.57, 1.66, 5.78], [3.34, 3.77, 6.49], [7.79, 1.16, 7.24], [5.56, 3.25, 7.99], [5.55, 0.65, 8.71], [3.34, 2.74, 9.46], [7.8, 0.17, 10.09], [5.58, 2.22, 10.98], [3.3, 4.24, 11.65], [7.84, 2.17, 12.55], [5.58, 0.79, 13.75], [7.8, 5.7, 13.77], [7.81, 1.38, 15.19], [3.32, 4.04, 15.83], [5.58, 1.98, 16.56], [5.57, 4.56, 17.3], [3.35, 2.51, 18.05], [5.57, 0.41, 18.76], [5.57, 3.02, 19.52], [7.8, 0.94, 20.26], [3.35, 3.58, 21.01], [5.57, 1.47, 21.72], [5.57, 4.1, 22.46], [7.8, 1.99, 23.18], [3.34, 4.66, 23.96], [5.57, 2.54, 24.67], [5.57, 5.36, 2.07], [3.34, 7.4, 2.84], [3.34, 4.81, 3.53], [5.57, 6.88, 4.32], [3.34, 9.01, 5.01], [3.34, 6.38, 5.77], [1.11, 8.5, 6.48], [5.56, 5.85, 7.27], [3.34, 7.97, 7.95], [3.34, 5.35, 8.72], [1.12, 7.47, 9.42], [5.54, 4.83, 10.22], [3.33, 6.9, 10.94], [1.27, 8.94, 11.57], [5.57, 6.48, 12.38], [3.34, 5.75, 13.74], [3.33, 8.32, 14.06], [5.56, 6.15, 15.21], [1.17, 8.76, 15.86], [3.35, 6.69, 16.59], [3.34, 9.32, 17.28], [1.13, 7.23, 18.08], [3.35, 5.12, 18.77], [3.35, 7.76, 19.53], [5.57, 5.65, 20.23], [1.12, 8.31, 21.02], [3.34, 6.2, 21.72], [3.34, 8.83, 22.47], [5.57, 6.72, 23.17], [1.12, 9.38, 23.96], [3.34, 7.26, 24.67], [10.02, 5.36, 2.07], [7.8, 7.4, 2.84], [7.8, 4.81, 3.53], [10.02, 6.88, 4.32], [7.8, 9.02, 5.0], [7.8, 6.38, 5.76], [5.57, 8.5, 6.47], [10.02, 5.86, 7.27], [7.79, 7.98, 7.93], [7.79, 5.38, 8.69], [5.55, 7.47, 9.4], [10.04, 4.83, 10.23], [7.8, 6.95, 10.85], [5.4, 8.94, 11.54], [10.03, 6.43, 12.4], [7.78, 9.06, 12.52], [7.82, 8.13, 14.68], [10.05, 6.15, 15.16], [5.53, 8.73, 15.87], [7.81, 6.63, 16.7], [7.81, 9.33, 17.38], [5.56, 7.23, 18.09], [7.8, 5.1, 18.79], [7.8, 7.76, 19.55], [10.04, 5.65, 20.23], [5.57, 8.31, 21.02], [7.8, 6.2, 21.73], [7.8, 8.83, 22.47], [10.03, 6.72, 23.18], [5.57, 9.39, 23.96], [7.8, 7.26, 24.67], [3.36, 1.46, 15.14], [5.44, 3.62, 13.71]]}, "run_times": ["search for forms and paths on the learned potential PET-MAD, 50 runs (127 to 145 atoms): 2 to 2,402 s each on 8 vCPUs (AMD EPYC, AMD EPYC 9755, Intel Xeon).", "search for forms and paths on the learned potential PET-MAD, 4 runs (143 to 145 atoms): 38 to 8,234 s each on 16 vCPUs (AMD EPYC, AMD EPYC 9755).", "force constants on the learned potential PET-MAD, from which DFT's optimiser starts, 45 runs (143 to 145 atoms): 35 to 347 s each on 8 vCPUs (AMD EPYC, AMD EPYC 9755, Intel Xeon).", "r²SCAN relaxations of forms, paths and saddles in the DFT code, 60 runs (143 to 145 atoms): 11 to 328 s each on one H100.", "r²SCAN single point, with a search for lower electronic states, in the DFT code, 30 runs (127 to 145 atoms): 34 to 75 s each on one H100.", "PBEsol stresses of the perfect crystal, for its lattice, in the DFT code (1 atoms): 5 s on 16 vCPUs (AMD EPYC).", "PBEsol single point, with a search for lower electronic states, in the DFT code, 11 runs (127 to 145 atoms): 21 to 29 s each on one H100.", "RPBE stresses of the perfect crystal, for its lattice, in the DFT code (1 atoms): 4 s on 16 vCPUs (AMD EPYC).", "RPBE single point, with a search for lower electronic states, in the DFT code, 11 runs (127 to 145 atoms): 16 to 61 s each on one H100.", "r²SCAN single point, with a search for lower electronic states, in the DFT code (144 atoms): 53 s on one H200.", "PBEsol single point, with a search for lower electronic states, in the DFT code (144 atoms): 33 s on one H200.", "RPBE single point, with a search for lower electronic states, in the DFT code (144 atoms): 27 s on one H200.", "r²SCAN relaxations of forms, paths and saddles in the DFT code, 7 runs (127 to 128 atoms): 372 to 1,111 s each on 8 vCPUs (AMD EPYC 9755).", "r²SCAN single point, with a search for lower electronic states, in the DFT code (128 atoms): 265 s on 16 vCPUs (AMD EPYC).", "PBEsol single point, with a search for lower electronic states, in the DFT code (128 atoms): 143 s on 16 vCPUs (AMD EPYC).", "RPBE single point, with a search for lower electronic states, in the DFT code (128 atoms): 108 s on 16 vCPUs (AMD EPYC)."]}